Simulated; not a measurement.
{"formula": "Cr2AlC", "space_group": "P6_3/mmc", "property": "sound speeds, the Debye temperature, and rough estimates of the thermal conductivity", "method": {"name": "Christoffel's equation for sound, starting from the crystal as relaxed in BEEF-vdW", "program": "VASP 6.6.1", "run_in": "BEEF-vdW", "by_quantity": ["Debye temperature, longitudinal speed of sound, transverse speed of sound: BEEF-vdW, from the elastic constants"], "in_general": "The elastic constants, from strained cells in the ground state's own method, give the speeds and the Debye temperature. Cahill's model gives the conductivity of a glass, and Slack's formula a rough one for the crystal, with no scattering calculated and the anharmonicity guessed from Poisson's ratio. In our test on 51 measured crystals, with r²SCAN's elastic constants, Slack's was typically off by a factor of 2.6, either way. The ground state's own program gives the stresses. Our own scripts fit the elastic constants to them, and apply the published formulas."}, "values": {"longitudinal_sound_speed_of_a_polycrystal_in_km/s": 8.09, "shear_sound_speed_of_a_polycrystal_in_km/s": 4.97, "Debye_mean_of_the_sound_speeds_in_km/s": 5.48, "highest_sound_speed_in_any_direction_in_km/s": 8.17, "lowest_sound_speed_in_any_direction_in_km/s": 4.87, "acoustic_impedance_of_a_polycrystal_in_MRayl": 42.8, "Debye_temperature_from_the_elastic_constants_in_K": 729, "least_lattice_thermal_conductivity_at_300_K_by_Cahill's_model_in_W/(m_K)": 1.48, "lattice_thermal_conductivity_at_300_K_by_Slack's_formula_in_W/(m_K)": null}, "structure": {"cell": {"a": 2.85, "c": 12.752}, "sites": [["Cr", "4f", "1/3", "2/3", 0.585], ["Al", "2c", "1/3", "2/3", 0.25], ["C", "2a", 0, 0, 0]], "relaxed_in": "BEEF-vdW", "starting_structure": "a calculated one from the Materials Project"}, "notes_on_the_results": {"notes": ["Sound, from the elastic constants by VASP's BEEF-vdW: in a polycrystal 8.09 km/s lengthwise and 4.97 in shear, from a bulk modulus of 172 GPa, a shear modulus of 131 GPa and a density of 5.30 g/cm³. Its acoustic impedance is 42.8 MRayl.", "The three waves' speeds in km/s are 8.02, 5.06 and 4.96 along a; 8.17, 4.96 and 4.96 along c. Over all directions they range from 4.87 to 8.17.", "Debye temperature: 729 K, from a mean speed of 5.48 km/s, which is over the single crystal's directions and weights the slowest waves most.", "Cahill's model gives 1.48 W/(m K) at 300 K for the conductivity that its lattice would have as a glass, which is roughly the least that it could have.", "In BEEF-vdW it is a metal, whose electrons carry and scatter heat, so Slack's estimate is left out."]}, "run_times": {"this_calculation": ["The learned potential PET-OMat, finite-difference Hessian to precondition DFT's relaxation, 7 runs (16 atoms): 9 to 11 s each on 4 vCPUs (Intel Xeon), summing to 72 s.", "VASP, BEEF-vdW relaxation in a fixed cell for the elastic constants, 7 runs (16 atoms, 1,200 k-points, spin-polarised): from 22 min (2 steps) to 93 min (3 steps) on 32 vCPUs, summing to 7.0 h.", "Together these used 224 vCPU-hours."]}}